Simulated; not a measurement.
{"formula": "YZrFe4Si4", "space_group": "P4/mmm", "property": "electric field gradients and quadrupole couplings", "method": {"name": "r²SCAN", "program": "dft", "known_error": "In our tests on 74 crystals, none a known magnet or with a U, 83 quadrupole couplings lay typically 10% from the measured ones, but small ones can be far off, and in four salts with nearly degenerate d orbitals Fe's Mössbauer splittings were mostly 1.6 to 3 times too large."}, "notes": ["The gradients are for atoms at rest. Vzz is the tensor's principal value of largest size. A coupling is the size of eQVzz/h, for the isotope's tabulated quadrupole moment Q (Stone, IAEA, INDC(NDS)-0833, 2021). A site's number counts its element's sites in the structure's order.", "The gradients are those of the magnetic state, whose order, uneven filling of the orbitals or slight distortion can give a site a gradient or an asymmetry that the structure's symmetry forbids. Where it makes a site's atoms differ, the largest is given. An NQR line leaves out the hyperfine field of that order, which would split it.", "The remaining notes are on the crystal's structure and ground state.", "r²SCAN puts the magnetic metals Cr, Fe and Co too low in energy beside many of their compounds, so one that has been made can seem unstable, most of all where that element is among its competing phases.", "r²SCAN can give a metal moments that are too large, or that the real one lacks, and can choose the wrong order."], "caution": "Some of these results are doubtful; see the notes after them.", "values": {"sites": {"Y": {"Vzz_1e21_V_per_m2": 0.21, "asymmetry": 0.0}, "Zr": {"Vzz_1e21_V_per_m2": -1.71, "asymmetry": 0.0, "Vzz_axis": "along c", "isotope": "91Zr", "quadrupole_coupling_size_MHz": 7.26, "highest_NQR_line_MHz": 2.18}, "Fe": {"Vzz_1e21_V_per_m2": -0.16, "asymmetry": 0.35}, "Si1": {"Vzz_1e21_V_per_m2": 0.45, "asymmetry": 0.0}, "Si2": {"Vzz_1e21_V_per_m2": 1.85, "asymmetry": 0.0}}}, "structure": {"cell": {"a": 3.769, "c": 10.509}, "sites": [["Y", "1a", 0, 0, 0], ["Zr", "1d", 0.5, 0.5, 0.5], ["Fe", "4i", 0, 0.5, 0.2537], ["Si", "2g", 0, 0, 0.3901], ["Si", "2h", 0.5, 0.5, 0.1146]], "relaxed_in": "r²SCAN", "starting_structure": "a calculated one, made by putting other elements into a structure from the Materials Project or the Crystallography Open Database and relaxing it with the learned potential PET-OMat"}, "ground_state": {"method": "r²SCAN", "program": "dft", "energy_above_hull_meV_per_atom": 15, "magnetic_order": "ferromagnetic"}, "notes_on_the_results": {"notes": ["At Y, Fe, Si1 and Si2, a coarser mesh of k-points may change the gradient by up to a quarter, or by 0.04 × 10²¹ V/m² where it is small."]}, "run_times": {"this_property": ["r²SCAN single point with electric field gradients, 2 runs (10 atoms, spin-polarised): 40 s (1,296 k-points) and 76 s (2,704 k-points) on 16 vCPUs (AMD EPYC)."]}}